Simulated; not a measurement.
{"formula": "MnCr2S4", "space_group": "Fd-3m", "property": "relaxed structure and ground state", "method": {"name": "B3LYP", "program": "dft", "in_general": "The crystal is relaxed with density functional theory in a plane-wave PAW code, using B3LYP, a hybrid functional that was fitted to molecules, with a fifth of exact exchange, with spin. DFT starts from a learned potential's guess (PET-MAD or PET-OMat) where that lies near the starting structure, and from the starting structure too where the guess goes far. A few collinear magnetic orders are tried wherever a moment survives, and the relaxation keeps the starting symmetry unless such an order lowers it. All this is at 0 K, for perfectly ordered crystals, without zero-point energy, spin–orbit coupling, a Hubbard U or long-range dispersion forces. Here r²SCAN relaxes each crystal first and searches its magnetic orders. B3LYP then relaxes it again on a coarser k-mesh, and its energy is corrected to the usual mesh by the change that r²SCAN shows between the two. In HSE06, where we tested it, that leaves an error of about 2 meV per atom in an insulator, and up to 20 in a metal. Where both functionals give a crystal no moments and a gap of over 0.15 eV, and r²SCAN shows that the coarser mesh displaces its structure, that is corrected in the same way."}, "caution": "Some of these results are doubtful; see the notes after them.", "values": {"volume_Å3_per_atom": 19.33, "density_g_per_cm3": 3.52, "formation_energy_eV_per_atom": -1.165, "band_gap_eV": 2.55, "least_direct_gap_eV": 2.86, "magnetic_order": "ferrimagnetic", "net_spin_moment_μB_per_formula_unit": 6.0, "largest_atomic_spin_moment_μB": 4.28}, "structure": {"origin_choice": 2, "cell": {"a": 10.268}, "sites": [["Mn", "8a", 0.125, 0.125, 0.125], ["Cr", "16d", 0.5, 0.5, 0.5], ["S", "32e", 0.262, 0.262, 0.262]], "relaxed_in": "B3LYP", "starting_structure": "a measured one from the Crystallography Open Database", "before_relaxation": {"space_group": "Fd-3m", "origin_choice": 2, "cell": {"a": 10.11}, "sites": [["Mn", "8a", 0.125, 0.125, 0.125], ["Cr", "16d", 0.5, 0.5, 0.5], ["S", "32e", 0.2613, 0.2613, 0.2613]]}}, "measured": ["Measured at an unlisted temperature: a = 10.110 Å (Raccah et al., Journal of Applied Physics, 1966; COD 9012044). The relaxed volume is 4.8% larger. In the measured cell, the relaxed fractional coordinates put every atom within 0.02 Å of its measured place."], "notes_on_the_results": {"notes": ["Relaxed MnCr₂S₄: space group Fd-3m, 14 atoms in the primitive cell, 19.33 Å³ per atom, 3.52 g/cm³", "Neighbours: Mn has 4 S at 2.44 Å [MnS₄ tetrahedron]. Cr has 6 S at 2.45 Å [CrS₆ octahedron, angles 84 to 96°]. S has 1 Mn at 2.44 Å and 3 Cr at 2.45 Å. The shortest Cr–Cr distance is 3.63 Å.", "Formation energy: −1.165 eV per atom, from antiferromagnetic δ-Mn (space group Im-3m, not its usual form), antiferromagnetic bcc Cr (space group Im-3m) and orthorhombic S₈ (space group Fddd).", "Magnetism: undecided, since B3LYP can't rank its best parallel and opposed orders. The results here are for the one that is ferrimagnetic, with a net moment of 6.00 μB per formula unit (μ₀M = 0.517 T). Spins are parallel out to 3.63 Å, and opposed in half of the Cr–Mn pairs at 4.26 Å and in all of the Mn–Mn pairs at 4.45 Å. The moments within atomic spheres, whose radii are about 0.4 of each atom's shortest bond and so grow with it, are Mn ±4.28, Cr 2.86, S −0.08 μB. r²SCAN searched the magnetic orders from eight collinear starts, and its best with opposed spins was then relaxed in B3LYP too. In B3LYP that lies 0.1 meV per Mn or Cr atom above parallel spins, which is too little to rank them. The order that can't be ranked against this one has a net moment. r²SCAN favours opposed spins, so an order that wasn't run in B3LYP may lie lower than either. So that difference isn't given as the energy between orders. In r²SCAN itself, the best order with opposed spins lies 5.0 meV per Mn or Cr atom below parallel spins.", "r²SCAN had relaxed the crystal to 18.42 Å³ per atom.", "In our tests HSE06 gave gaps of over 1 eV to several magnetic chalcogenides of V to Ni that may really be metals. So this one's gap may be false too, and its energy and structure are less sure than usual.", "Band gap (B3LYP): 2.55 eV, indirect, from Γ to X. Both edges belong to the majority spin. The least direct gap within one spin is 2.86 eV, at X. On this structure r²SCAN's gap is 1.45 eV, and its least direct gap within one spin is 1.50 eV."], "on_the_method": {"caveats": ["In our tests HSE06 gave gaps of over 1 eV to several magnetic chalcogenides of V to Ni that may really be metals. So this one's gap may be false too, and its energy and structure are less sure than usual."]}}, "run_times": {"this_calculation": ["r²SCAN single point, 15 runs (14 atoms, spin-polarised): from 4 s (3×3×3 k-mesh, light settings) to 19 s (6×6×6 k-mesh) on 4 vCPUs (AMD EPYC), summing to 1.9 min.", "r²SCAN relaxation (14 atoms, 4×4×4 k-mesh, spin-polarised, 5 steps): 11 s on 4 vCPUs (AMD EPYC).", "r²SCAN relaxation (14 atoms, 4×4×4 k-mesh, spin-polarised, 4 steps): 12 s on 16 vCPUs (AMD EPYC).", "B3LYP single point, 2 runs (14 atoms, 3×3×3 k-mesh, spin-polarised): 17 to 29 s each on 16 vCPUs (AMD EPYC).", "PBEsol+U single point, 2 runs (14 atoms, 2×2×2 k-mesh, spin-polarised): 4 s each on 4 vCPUs (AMD EPYC).", "B3LYP single point, 2 runs (14 atoms, 3×3×3 k-mesh, spin-polarised): 31 to 34 s each on 16 vCPUs (AMD EPYC).", "B3LYP relaxation, 2 runs (14 atoms, 3×3×3 k-mesh, spin-polarised): 56 s (4 steps) and 72 s (5 steps) on 16 vCPUs (AMD EPYC).", "r²SCAN single point with band energies (14 atoms, 5×5×5 k-mesh, bands at 22 k-points, spin-polarised): 25 s on 16 vCPUs (Intel Xeon).", "r²SCAN single point with band energies (14 atoms, 5×5×5 k-mesh, bands at 12 k-points, spin-polarised): 19 s on 4 vCPUs (AMD EPYC).", "B3LYP single point with band energies (14 atoms, 3×3×3 k-mesh, bands at 2 k-points, spin-polarised): 1.7 min on 16 vCPUs (AMD EPYC).", "Together these used 1.8 vCPU-hours."]}}